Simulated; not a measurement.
{"formula": "GeO2", "space_group": "P4_12_12", "property": "surface energy and band edges", "of": {"face": "(0 0 1)", "termination": "O, with Ge at 1.47 Å beneath it as cut"}, "method": {"name": "r²SCAN on a slab, with HSE06 for the band edges that are marked so", "program": "dft", "known_error": "In our tests on ten faces, ionisation energies were on average 0.4 eV off in HSE06 and 0.8 in r²SCAN, and up to 1.1 and 1.7 too low (MgO), and seven faces' affinities 0.3 and 0.4 eV off on average, and up to 0.9 and 1.2; the surface energy is untested."}, "notes": ["The cut parts groups that share a corner in the crystal, and leaves the bridging O on only one of them. Such a face may bond again in a way that wasn't found, and lie much lower.", "The band edges are the crystal's own, and leave out the face's states in the gap.", "The cut isn't flat, but goes round some atoms.", "The cut breaks 8.1 Ge–O (1.75 Å) bonds per nm², for the two new faces together.", "The slab is bare and stoichiometric. A learned potential (PET-OMat) chose its cut and starting positions, from which r²SCAN relaxed it, with its middle held. A reconstruction may have been missed.", "The remaining notes are on the crystal's structure and ground state.", "The gap in r²SCAN is typically 20 to 30% too narrow, by our tests."], "caution": "Some of these results are doubtful; see the notes after them.", "values": {"surface_energy_J_per_m2": 1.75, "ionisation_energy_eV": 10.12, "electron_affinity_eV": 5.92, "ionisation_energy_hse06_eV": 11.1, "electron_affinity_hse06_eV": 5.65, "gap_at_face_eV": 2.74, "filled_surface_states_above_valence_top_eV": 1.45, "tensile_surface_stress_averaged_over_directions_N_per_m": -0.2, "outer_atoms_move_out_from_slab_middle_A": {"O": -0.56}}, "structure": {"cell": {"a": 4.98, "c": 7.11}, "sites": [["Ge", "4a", 0.1742, 0.1742, 0], ["O", "8b", 0.1671, 0.7742, 0.4573]], "relaxed_in": "r²SCAN", "starting_structure": "a calculated one from the Materials Project", "slab": {"atoms": 36, "thickness_A": 21.3, "surface_cell": {"a": 4.98, "b": 4.98, "gamma": 90.0}}}, "ground_state": {"method": "r²SCAN", "program": "dft", "energy_above_hull_meV_per_atom": 72, "magnetic_order": "none"}, "notes_on_the_results": {"notes": ["Relaxing moves O atoms by up to 1.6 Å, so the values are of a face that has rearranged, and may no longer end as it was cut.", "The face's states suggest that broken Ge–O bonds are left dangling, and a face that rebonds can have a far lower energy and other band edges.", "Another cut of this face gives 1.68 J/m².", "The remaining notes are on the crystal's structure and ground state.", "The crystal lies 72 meV per atom above another structure of this formula, one from the Materials Project in space group P4_2/mnm."]}, "run_times": {"this_property": ["The learned potential PET-OMat, first guess at the structure, which DFT may not use (12 atoms): 8 s on 4 vCPUs (AMD EPYC).", "The learned potential PET-OMat, screening and relaxations of candidate slabs, 3 runs (at most 128 atoms): from 1.9 min (1 face) to 15 min (14 faces) on 16 vCPUs (AMD EPYC), summing to 20 min.", "r²SCAN relaxation in a fixed cell, 8 runs (cell with vacuum): from 15 s (24 atoms, 16 k-points, 6 steps) to 40 s (60 atoms, 12 k-points, 7 steps) on 16 vCPUs, summing to 3.3 min.", "r²SCAN single point, 6 runs (cell with vacuum): from 13 s (36 atoms, 15 k-points) to 23 s (60 atoms, 15 k-points) on 16 vCPUs (AMD EPYC), summing to 1.7 min.", "r²SCAN single point, 9 runs: from 7 s (12 atoms, 75 k-points) to 28 s (36 atoms, 6 k-points, cell with vacuum) on 4 vCPUs (AMD EPYC), summing to 2.5 min.", "r²SCAN single point with band energies, 4 runs (cell with vacuum): from 33 s (36 atoms, 25 k-points, bands at 28 k-points) to 50 s (60 atoms, 15 k-points, bands at 22 k-points) on 16 vCPUs (AMD EPYC), summing to 2.5 min.", "r²SCAN single point with band energies, 2 runs (12 atoms, bands at 1 k-point): 6 s (32 k-points) and 6 s (75 k-points) on 4 vCPUs (AMD EPYC).", "HSE06 single point (12 atoms, 32 k-points): 9 s on 16 vCPUs (AMD EPYC).", "HSE06 single point, 4 runs (cell with vacuum): from 24 s (24 atoms, 9 k-points) to 57 s (36 atoms, 6 k-points) on 16 vCPUs (AMD EPYC), summing to 2.5 min.", "Together these used 8.2 vCPU-hours.", "These runs were for 4 cuts of its faces together."]}}